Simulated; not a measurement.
{"formula": "Tl2BeCl4", "space_group": "P2_1/m", "property": "orbital make-up of the electronic states", "method": {"name": "r²SCAN+rVV10, with Löwdin's projections of the states", "program": "our DFT code", "known_error": "In our tests on 61 crystals, our DFT code and VASP agreed within 0.05 eV on a centre and 1 point on a share nine times in ten, but another choice of orbitals often changes a share by 10 to 60% of itself, and typically moves a centre by 0.1 eV, or by 0.3 for an early metal's d and 0.7 for a metal's p."}, "notes": ["Our DFT code projects the states on free atoms' orbitals, made orthogonal by Löwdin's method, and our own script averages over energy, so counts and shares are approximate.", "A shell's centre is the mean energy of the middle 80% of its filled states, over all its element's atoms, and its marks are the means around their 10% and 90% points. Its count includes its share of the bonds, so a formally empty shell has one too.", "Energies are from the valence-band top, and states are counted down to −17 eV. A shell may have gaps between its marks, so its centre is a mean and needn't be a level. Weight in a distant band can pull a mark far out, and the centre too.", "The shares of the highest filled and the lowest empty state are means over any states that are degenerate with them. Those within 0.3 eV can differ, since a flatter band nearby can outweigh that state.", "The rest of the states lies in shells that aren't named, such as most elements' outer s, or in no orbital, as between the atoms.", "These states are calculated without spin–orbit coupling, which would split Tl 6p.", "The remaining notes are on the crystal's structure and ground state.", "Without spin–orbit coupling, the gap in r²SCAN+rVV10 of a halide of Tl or Pb is typically about 10% too narrow.", "With spin–orbit coupling a gap in r²SCAN+rVV10 is usually too narrow, so it needn't be nearer the real one than the gap without."], "values": {"filled_shells": {"Tl 6s": {"electrons_per_atom": 1.9, "centre_eV": -2.86, "lower_mark_eV": -4.6, "upper_mark_eV": -0.4}, "Tl 6p": {"electrons_per_atom": 0.7, "centre_eV": null, "lower_mark_eV": null, "upper_mark_eV": -1.2}, "Cl 3p": {"electrons_per_atom": 5.4, "centre_eV": -2.02, "lower_mark_eV": -4.1, "upper_mark_eV": -0.8}}, "shares_within_0.3_eV_of_the_valence_band_top_percent": {"Cl 3p": 62, "Tl 6s": 36, "Tl 6p": 1, "the rest": 1}, "shares_within_0.3_eV_of_the_conduction_band_bottom_percent": {"Tl 6p": 81, "Cl 3p": 5, "Tl 6s": 1, "the rest": 14}, "shares_of_the_highest_filled_state_percent": {"Cl 3p": 61, "Tl 6s": 37, "Tl 6p": 1, "the rest": 1}, "shares_of_the_lowest_empty_state_percent": {"Tl 6p": 83, "Cl 3p": 3, "the rest": 13}}, "structure": {"cell": {"a": 6.419, "b": 6.684, "c": 8.995, "beta": 110.03}, "sites": [["Tl", "2e", 0.1986, 0.25, 0.0279], ["Tl", "2e", 0.3299, 0.25, 0.5966], ["Be", "2e", 0.8245, 0.25, 0.2302], ["Cl", "2e", 0.5993, 0.25, 0.3417], ["Cl", "2e", 0.6694, 0.25, 0.9884], ["Cl", "4f", -0.0225, 0.5069, 0.7072]], "relaxed_in": "r²SCAN+rVV10", "starting_structure": "a calculated one from the Alexandria database"}, "ground_state": {"method": "r²SCAN+rVV10", "program": "our DFT code", "energy_above_hull_meV_per_atom": 0, "magnetic_order": "none"}, "notes_on_the_results": {"notes": ["Part of Tl 6p lies far down, among the s bands, which pull its lower mark down to −14.5 eV, and can pull its centre too, which comes out at −4.34 eV, so neither is given as a value."]}, "run_times": {"this_property": ["Our DFT code, r²SCAN+rVV10 single point with density of states (14 atoms, 48 k-points, 567-point k-mesh for the density of states): 44 s on 16 vCPUs (Intel Xeon)."]}}